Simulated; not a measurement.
{"formula": "YNiSi", "space_group": "P-6m2", "property": "orbital make-up of the electronic states", "method": {"name": "r²SCAN, with Löwdin's projections of the states", "program": "our DFT code", "known_error": "In our tests on 61 crystals, our DFT code and VASP agreed within 0.05 eV on a centre and 1 point on a share nine times in ten, but another choice of orbitals often changes a share by 10 to 60% of itself, and typically moves a centre by 0.1 eV, or by 0.3 for an early metal's d and 0.7 for a metal's p."}, "notes": ["Our DFT code projects the states on free atoms' orbitals, made orthogonal by Löwdin's method, and our own script averages over energy, so counts and shares are approximate.", "A shell's centre is the mean energy of the middle 80% of its filled states, over all its element's atoms, and its marks are the means around their 10% and 90% points. Its count includes its share of the bonds, so a formally empty shell has one too.", "Energies are from the Fermi level, and states are counted down to −12 eV, or −17 for Y 4d and Si 3p. A shell may have gaps between its marks, so its centre is a mean and needn't be a level. Weight in a distant band can pull a mark far out, and the centre too.", "Densities of states are of both spins, and are converged to about 5%, except beside narrow peaks and in dips. Those at the Fermi level are averaged over about 0.1 eV, so beside a steep edge they take in its tail.", "The rest of the states lies in shells that aren't named, such as most elements' outer s, or in no orbital, as between the atoms. Most metals' empty p shells aren't projected on, so their neighbours' counts and shares take in part of that weight.", "The d shell of Y is wide enough to take in part of the neighbours' states, so its weight in the filled states and at the Fermi level can be too high."], "caution": "The crystal's structure or ground state is in some doubt; see the notes after the results.", "structure": {"cell": {"a": 3.934, "c": 4.07}, "sites": [["Y", "1a", 0, 0, 0], ["Ni", "1d", "1/3", "2/3", 0.5], ["Si", "1f", "2/3", "1/3", 0.5]], "relaxed_in": "r²SCAN", "starting_structure": "a calculated one from the Alexandria database"}, "values": {"filled_shells": {"Y 4d": {"electrons_per_atom": 2.0, "centre_eV": -2.39, "lower_mark_eV": -6.8, "upper_mark_eV": -0.3}, "Ni 3d": {"electrons_per_atom": 8.9, "centre_eV": -2.0, "lower_mark_eV": -3.2, "upper_mark_eV": -0.8}, "Si 3p": {"electrons_per_atom": 3.2, "centre_eV": -2.65, "lower_mark_eV": -4.5, "upper_mark_eV": -0.4}}, "states_at_the_fermi_level_per_eV_per_atom": 0.87, "mean_states_per_eV_per_atom_in_ranges_from_the_fermi_level": {"−1.5 to 0 eV": 0.89, "−0.3 to 0 eV": 0.88, "0 to 0.3 eV": 0.72, "0 to 1.5 eV": 0.54}, "shares_at_the_fermi_level_percent": {"Y 4d": 37, "Ni 3d": 27, "Si 3p": 25, "the rest": 10}, "states_at_the_fermi_level_per_eV_per_atom_of_its_element": {"Y 4d": 0.97, "Ni 3d": 0.71, "Si 3p": 0.66}}, "ground_state": {"method": "r²SCAN", "program": "our DFT code", "energy_above_hull_meV_per_atom": 27, "magnetic_order": "none"}, "notes_on_the_results": {"notes": ["Within 1.5 eV of the Fermi level the density of states, per eV and atom and averaged over about 0.1 eV, is highest (1.00) at −1.35 eV. Within 1.5 eV of the Fermi level it is lowest (0.39) at the upper end of that range.", "The remaining notes are on the crystal's structure and ground state.", "The crystal lies 27 meV per atom above another structure of this formula, one built by analogy with a form of CeNiSi, in space group I4_1md.", "Another structure of this formula, one from the Materials Project in space group Pnma, lies 19 meV per atom below the crystal."]}, "run_times": {"this_property": ["Our DFT code, r²SCAN single point with density of states (3 atoms, 900 k-points, 5,776-point k-mesh for the density of states): 34 s on 4 vCPUs (Intel Xeon)."]}}